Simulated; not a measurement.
{"property": "migration barrier of a dopant or an impurity", "host": "Cu", "host_structure": "fcc", "guest": "Ta", "defect": "Ta on a site of Cu, paired with a vacancy of Cu", "definition": "The highest point of the lowest path that was found on which the guest can travel without end in at least one direction, counted from the defect's lowest form (a form is a relaxed local minimum). As for diffusion in equilibrium, the path needn't pass through that form, though a guest that starts there has to get out of it first. Only paths on which the vacancy stays within 3.6 Å of the guest's site count, so the path has any way that the vacancy needs round the guest as well as their exchange. It leaves out the energy to form the vacancy.", "method": "Plane-wave PAW DFT in our DFT code, on the host's r²SCAN lattice, with the supercell fixed and all atoms free. Forms were relaxed from many starts and joined by climbing-image elastic bands, in r²SCAN at 420 eV, in 108 sites with 2×2×2 k-points. In all it took 8 relaxations and 7 bands in r²SCAN. r²SCAN's barrier is from single points on the deciding structures, at 520 eV with 4×4×4 k-points. The moments were free, from one start in which none was reversed. There is no zero-point, thermal, spin–orbit or added dispersion term.", "known_errors": "r²SCAN missed 10 measured activation energies of solutes in Cu and Al by 0.23 eV on average (at worst 0.56 too low). No other host was checked. The search can miss a lower form or path. A second one, with other random starts and twice the effort, moved 3 of 97 barriers by over 0.1 eV. VASP, on the same structures, came within 0.02 eV of 18 r²SCAN barriers of closed-shell defects in hosts with a gap, on average, and 0.11 at worst.", "migration_barrier_eV": {"r2SCAN": 0.76}, "r2SCAN_barrier_is_for_travel": "in all three dimensions", "highest_hop_in_which_the_guest_moves": {"top_over_the_lowest_form_eV": {"r2SCAN": 0.76}, "top_over_its_own_lower_end_in_r2SCAN_as_relaxed_eV": 0.73}, "diffusion_by_thermal_vacancies": {"about": "The activation energy is the formation energy, less the binding (positive if they attract), plus the migration barrier, all in r²SCAN.", "r2SCAN_vacancy_formation_eV": 1.18, "r2SCAN_binding_of_the_lowest_pair_eV": 0.05, "r2SCAN_activation_energy_eV": 1.89}, "directions": {"about": "These are r²SCAN's as relaxed, and those by extent count from form A. Directions and planes are in the conventional cell, and stand for their equivalents, which together may span more dimensions than one path does. All but the lowest had a lighter search, and so are upper bounds.", "r2SCAN_barriers_by_extent_of_travel_eV": {"in all three dimensions": 0.73}}, "path": {"about": "Structures and energies here are r²SCAN's as relaxed, before the final single points, and energies count from form A. A letter stands for all of a form's copies by symmetry, and a hop may be taken either way. Up to five of the lowest forms are listed, with those on the path. Other atoms than those named may lie well off their sites.", "forms": {"A": {"r2SCAN_energy_eV": 0.0, "is": "Ta on a site of Cu, with a site of Cu empty 2.5 Å from its own. Nearest to the guest are 11 Cu at 2.54 to 2.69 Å."}, "B": {"r2SCAN_energy_eV": 0.03, "is": "Ta on a site of Cu, with a site of Cu empty 3.6 Å from its own. Nearest to the guest are 12 Cu at 2.58 to 2.59 Å."}}, "hops": [{"hop": 1, "between": ["A", "B"], "largest_moves": "Cu by 2.4 Å", "r2SCAN_energies_along_it_eV": [0.0, 0.16, 0.55, 0.69, 0.56, 0.2, 0.03]}, {"hop": 2, "between": ["A", "A"], "largest_moves": "Ta by 2.1 Å", "r2SCAN_energies_along_it_eV": [0.0, 0.35, 0.73, 0.66, 0.13, 0.0], "is_the_highest": true}], "a_sequence_of_hops_that_repeats": [1, 1, 2], "at_the_highest_saddle": "Nearest to the guest are 4 Cu at 2.45 Å and 4 Cu at 2.75 Å."}, "r2SCAN_as_relaxed_by_sites_in_the_supercell_eV": {"108": 0.73}, "structures": {"about": "The cells are the host's r²SCAN ones. The atoms are those within 4.5 Å of the guest, in Å from it, as r²SCAN relaxed them. The saddle needn't lie beside the lowest form.", "space_group": "Fm-3m (225)", "conventional_cell_ang": [[3.577, 0.0, 0.0], [0.0, 3.577, 0.0], [0.0, 0.0, 3.577]], "supercell_ang": [[0.0, 0.0, 10.73], [10.73, 0.0, 0.0], [0.0, 10.73, 0.0]], "lowest_form": ["Ta 0.00 0.00 0.00", "Cu -0.13 1.71 -1.88", "Cu 1.71 -0.13 -1.88", "Cu 1.71 -0.13 1.88", "Cu -0.13 1.71 1.89", "Cu 1.70 -1.94 0.00", "Cu -1.94 1.70 0.00", "Cu -0.12 -1.93 -1.80", "Cu -1.93 -0.12 -1.80", "Cu -1.93 -0.12 1.81", "Cu -0.12 -1.93 1.81", "Cu -1.90 -1.90 0.00", "Cu 3.38 -0.09 0.00", "Cu -0.09 3.38 0.00", "Cu -0.14 -0.14 -3.60", "Cu -0.14 -0.14 3.60", "Cu -3.72 -0.12 0.00", "Cu -0.12 -3.72 0.00", "Cu 3.43 1.66 -1.78", "Cu 1.66 3.43 -1.79", "Cu 1.66 3.43 1.79", "Cu 3.43 1.66 1.79", "Cu 1.67 1.67 -3.60", "Cu 1.67 1.67 3.61", "Cu -1.93 3.45 -1.80", "Cu 3.45 -1.93 -1.80", "Cu 3.45 -1.93 1.80", "Cu -1.93 3.45 1.80", "Cu -1.95 1.67 -3.60", "Cu 1.67 -1.95 -3.60", "Cu 1.67 -1.95 3.60", "Cu -1.95 1.67 3.61", "Cu -3.72 1.67 -1.79", "Cu 1.67 -3.72 -1.79", "Cu 1.66 -3.72 1.79", "Cu -3.72 1.66 1.79", "Cu -1.93 -1.93 -3.57", "Cu -1.93 -1.93 3.58"], "highest_saddle": ["Ta 0.00 0.00 0.00", "Cu 0.96 -0.96 2.04", "Cu 0.96 -0.96 -2.04", "Cu -0.96 0.96 2.04", "Cu -0.96 0.96 -2.04", "Cu -2.61 0.87 0.00", "Cu 0.88 -2.61 0.00", "Cu -0.87 2.61 0.00", "Cu 2.61 -0.87 0.00", "Cu -2.61 -0.86 -1.76", "Cu -2.61 -0.86 1.76", "Cu 0.86 2.61 -1.76", "Cu 0.86 2.61 1.76", "Cu -0.86 -2.61 -1.77", "Cu -0.86 -2.61 1.77", "Cu 2.61 0.86 1.77", "Cu 2.62 0.86 -1.77", "Cu -2.63 -2.63 0.00", "Cu 2.63 2.63 0.00", "Cu -0.91 -0.91 -3.65", "Cu 0.91 0.91 -3.65", "Cu -0.91 -0.91 3.65", "Cu 0.91 0.91 3.65", "Cu -2.70 2.70 1.80", "Cu -2.70 2.70 -1.80", "Cu 2.70 -2.70 -1.80", "Cu 2.70 -2.70 1.80"]}, "warnings_in_any_run_including_those_set_aside": {"cutoff_below_recommended": "The cutoff of 420 eV is below the recommended 500 eV.", "lost_moment": "An atom or the cell lost its initial magnetic moment."}, "run_times": ["a stretch of the search, which is many r²SCAN relaxations and elastic bands, in our DFT code (107 atoms): 5,603 s on 32 vCPUs (Intel Xeon).", "r²SCAN single point, at the higher cutoff and on the finer mesh, in our DFT code, 4 runs (107 atoms): 709 to 871 s each on 16 vCPUs (AMD EPYC).", "r²SCAN single point, at the higher cutoff and on the finer mesh, in our DFT code, 4 runs (107 atoms): 444 to 537 s each on 32 vCPUs (AMD EPYC, Intel Xeon).", "r²SCAN relaxation and single point of a cell without the pair, in our DFT code, 3 runs (107 to 108 atoms): 389 to 872 s each on 16 vCPUs (AMD EPYC).", "r²SCAN relaxation and single point of a cell without the pair, in our DFT code (108 atoms): 468 s on 32 vCPUs (AMD EPYC)."]}